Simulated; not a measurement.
{"formula": "Cr2TaO6", "space_group": "P-31m", "property": "plasma frequency and Fermi velocity", "method": {"name": "r²SCAN+U (U = 1 eV on Cr)", "program": "The DFT code and BoltzTraP2 26.3.1", "known_error": "In our tests on 28 metals, its plasma frequencies missed the measured ones by 13% in the median and were mostly too high, most of all in the magnets Fe and FeSn, at 1.7 and 2.6 times the measured."}, "notes": ["BoltzTraP2 interpolated the bands from 280 irreducible k-points. The sums over the Fermi surface are at 300 K, without spin–orbit coupling. The plasma frequency is Drude's, unscreened. All electrons are taken to have one mean free path λ, which isn't calculated. Correlations that make electrons heavier are left out.", "These figures depend on the U, and this method can leave a real Mott insulator metallic.", "These are the figures of the magnetic order that is given, and can change much with that order.", "The remaining notes are on the crystal's structure and ground state.", "r²SCAN+U can choose the wrong magnetic order, or give one to a crystal that really has none."], "caution": "The crystal's structure or ground state is in some doubt; see the notes after the results.", "values": {"plasma_frequency_eV": 1.56, "rms_fermi_velocity_1e5_m_per_s": 1.33, "resistivity_times_mean_free_path_1e-16_ohm_m2": 29.1, "lowest_plasma_frequency_eV": 1.45, "highest_plasma_frequency_eV": 1.77, "resistivity_times_mean_free_path_along_best_axis_1e-16_ohm_m2": 22.5, "resistivity_times_mean_free_path_along_worst_axis_1e-16_ohm_m2": 34.0, "spin_polarisation_of_current_percent": 100}, "structure": {"cell": {"a": 4.885, "c": 4.405}, "sites": [["Cr", "2c", "1/3", "2/3", 0], ["Ta", "1b", 0, 0, 0.5], ["O", "6k", 0.3352, 0, 0.2412]], "relaxed_in": "r²SCAN+U (U = 1 eV on Cr)", "starting_structure": "a calculated one from the Alexandria database"}, "ground_state": {"method": "r²SCAN+U", "program": "dft", "energy_above_hull_meV_per_atom": 50, "magnetic_order": "ferromagnetic"}, "notes_on_the_results": {"notes": ["The plasma frequency is 1.45 eV in the ab plane and 1.77 along c, with a root mean square of 1.56.", "The resistivity times λ is 34.0 × 10⁻¹⁶ Ω m² in the ab plane and 22.5 along c, with a harmonic mean of 29.1.", "The mean plasma frequency is 1.56 eV for the majority spin and 0.00 eV for the minority spin, which add in squares. In these sums the two spins have 0.53 and 0.00 states per eV and atom. With one relaxation time, the current's spin polarisation is 100%, in favour of the majority spin.", "The remaining notes are on the crystal's structure and ground state.", "The crystal comes out as a metal with its U, which suits insulators: a U favours moments, and an order of charges or orbitals that would open a gap can be missed."]}, "run_times": {"this_property": ["r²SCAN+U single point with band energies, 3 runs (9 atoms, 1,584 k-points, spin-polarised): from 17 s (bands at 280 k-points) to 27 s (bands at 320 k-points) on 16 vCPUs (Intel Xeon), summing to 67 s.", "BoltzTraP2, band interpolation and Boltzmann transport, 2 runs (9 atoms, 4 bands): 4 s (280 irreducible k-points) and 5 s (124 irreducible k-points) on 4 vCPUs (AMD EPYC).", "Together these used 18 vCPU-minutes."]}}